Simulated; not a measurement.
{"formula": "Sc4CSe3", "space_group": "I4/mmm", "property": "band gap", "method": {"name": "HSE06, without phonons or spin–orbit coupling", "program": "dft", "known_error": "In our tests HSE06 closed several narrow gaps, of up to 0.3 eV, and an optical one of 0.75 eV. A zero can also be false where the real crystal has a lower symmetry."}, "notes": ["The calculation keeps the crystal's symmetry, so it could miss a gap that needs orbitals or charges to order, or atoms to pair."], "caution": "The crystal's structure or ground state is in some doubt; see the notes after the results.", "values": {"band_gap_eV": 0.0}, "structure": {"cell": {"a": 5.283, "c": 10.77}, "sites": [["Sc", "4c", 0, 0.5, 0], ["Sc", "4e", 0, 0, 0.2028], ["C", "2a", 0, 0, 0], ["Se", "2b", 0, 0, 0.5], ["Se", "4d", 0, 0.5, 0.25]], "relaxed_in": "r²SCAN", "starting_structure": "a guess, made by putting other elements into a structure that a learned potential had relaxed, and scaling its cell"}, "ground_state": {"method": "r²SCAN", "program": "dft", "energy_above_hull_meV_per_atom": 113, "band_gap_eV": 0.0, "magnetic_order": "none"}, "notes_on_the_results": {"notes": ["The remaining notes are on the crystal's structure and ground state.", "Another structure of this formula, one from Alexandria in space group Cmmm, lies 94 meV per atom below the crystal."]}, "run_times": {"this_property": ["HSE06 single point with band energies (8 atoms, 5×5×5 k-mesh, bands at 6 k-points): 13 s on 16 vCPUs (AMD EPYC)."]}}